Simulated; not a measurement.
{"material": "ZrO2 with Y on 6.25% of the cation sites and compensating vacancies on 1.56% of the O sites, as a (111) film at 0% biaxial strain", "series": ["Fluorite oxides with 2 Y on cation sites and 1 anion vacancy, in a cell of 32 formula units, as a (111) film at 0% strain: the host changes", "ZrO2 with 2 X on cation sites and 1 anion vacancy, in a cell of 32 formula units, as a (111) film at 0% strain: the element X changes", "ZrO2 with 2n Y on cation sites and n anion vacancies, in a cell of 32 formula units, as a (111) film at 0% strain: the number n changes", "ZrO2 with 2 Y on cation sites and 1 anion vacancy, in a cell of 32 formula units, as a (111) film: the strain changes"], "method": "Plane-wave PAW DFT in our DFT code, with static nuclei, in a neutral periodic cell of 32 formula units, Zr30Y2O63. Structures were searched with the learned potential PET-MAD, which also proposed the steps, and relaxed on r²SCAN+rVV10's forces at the k-point (¼, ¼, ¼). Values in r²SCAN, PBEsol and LDA are each relaxed again in that functional, on its own lattice, and HSE06's are single points on the r²SCAN+rVV10 structures. Energies, gaps and charges are taken on four k-points that include Γ, after a search for lower electronic states, which also tries spin in the main method, and in the others if the gap is narrow. A gap is between the last filled and the first empty level there, a defect's included. The smooth cutoff is centred at 570 eV, or 510 eV in HSE06. The film is a bulk cell with no surfaces, whose plane is held at this strain from the same composition's stress-free polar phase (positive is tensile). It can stretch and shear out of that plane. The polar phase's long axis is a, its polar and spacer layers alternate along b, and its polar axis is c. Space groups are those of the pure oxides. The starting state was tested for a plateau by relaxing its atoms further, towards 0.001 eV/Å, and then its cell if they moved, and any fall of over 0.5 meV per formula unit was kept. The reversed states and any minimum on a route weren't tested so. The cations are in one fixed quasi-random arrangement. Coordinations are Hoppe's effective ones, with their weighted bond lengths. The dopants' and vacancies' sites aren't searched again in the reversed state, so it can differ in energy. Uniform reversal is a climbing elastic band on which the rows of anions along c are held in step, as is the ions' net shift along a and b. The atoms are otherwise free. A barrier is its top over the starting state. That top wasn't tested for a second unstable direction, so a lower way may lie beside it. The polarisation is half the charge that a reversal moves along c, by Berry phases. Those phases, and the images' and the reversed state's energies, are at (¼, ¼, ¼). The steepest slope is the field along c at which the band's own path would run downhill throughout. Nothing is relaxed in a field, so it only estimates the intrinsic coercive field. Real films switch by nuclei and moving walls, at lower fields. The free path holds no atoms, and its barrier depends on the cell's size. It was searched with PET-MAD, on which its way between the saddles rests. The other methods have only the saddle that is highest in the main one.", "known_errors": ["The checks against measurements give mean differences, for r²SCAN+rVV10 unless another method is named. Our marks were set beforehand. A value's is in brackets, and changes between compositions or stresses have to be within 50% of their size, with 80% going the right way.", "The polarisation by the tetragonal route, against spontaneous ones inferred from Y-doped HfO2 films: 12% off on 3 values (mark 20%). This met our marks.", "That polarisation, against √3 times the remanent one of (111) HfO2 films with Ce, Y or Zr: 2.1 times as large on 5 values (mark 20%); the changes are 46% off; 2 of 2 go the right way. This missed our marks. A remanent value counts only the part of a film that is polar and switches.", "The steepest slope of a uniform reversal's energy against its polarisation, on the route where it's least, against the coercive fields along c of (111) HfO2 films with Ce, Y or Zr: 7.7 times as large on 5 values (mark 50%). This missed our marks. Films switch by nuclei and moving walls.", "Barriers have no measured values. Other dopants weren't checked, nor the effects of vacancies or strain.", "VASP's r²SCAN+rVV10 differs by 4% on 22 barriers (of 74 meV per formula unit on average).", "In undoped crystals, on 24 barriers (of 106 meV per formula unit on average), the differences from the RPA are 5% for r²SCAN+rVV10, 7% for r²SCAN, 5% for PBEsol, 9% for LDA and 12% for HSE06.", "The free path is searched twice, the second time harder, and the lower sound one is kept. ", "Our DFT code warns that the Berry phases' mesh is coarse, but 2×2×4 k-points changed 15 polarisations by 0.3% at most.", "Another quasi-random arrangement of the dopants changed 48 uniform barriers by 11% on average, and 37 meV per formula unit at most."], "starting_state": {"r²SCAN+rVV10": {"a_b_c_A": [5.276, 5.078, 5.117], "volume_per_cation_site_A3": 34.27, "by_element": {"Y": {"coordination": 6.4, "bond_A": 2.261, "bader_charge_e": 2.24}, "Zr": {"coordination": 6.6, "bond_A": 2.144, "bader_charge_e": 2.69}, "O": {"coordination": 3.4, "bond_A": 2.148, "bader_charge_e": -1.35}}, "mean_anion_shifts_from_fluorite_A": {"tetragonal_along_a": 0.344, "polar_along_c": 0.268, "antipolar_along_c": 0.262}, "mean_stress_in_the_plane_GPa": 0.1}, "gap_eV": {"r²SCAN+rVV10": 3.73, "HSE06": 4.84}}, "uniform_reversal": {"by the tetragonal structure": {"motion": "The threefold oxygens go back through their fluorite sites, and the same layers end polar.", "barrier_meV_per_formula_unit": {"r²SCAN+rVV10": 32.2, "r²SCAN": 31.9, "PBEsol": 31.7, "HSE06": 31.6}, "polarisation_uC_per_cm2": {"r²SCAN+rVV10": 48.0, "r²SCAN": 46.2, "PBEsol": 48.8, "LDA": 50.3}, "steepest_slope_as_a_field_there_and_back_MV_per_cm": {"r²SCAN+rVV10": [7.5, 5.9], "r²SCAN": [7.6, 5.7], "PBEsol": [7.4, 6.0], "LDA": [8.1, 7.0]}, "reversed_state's_energy_meV_per_formula_unit": {"r²SCAN+rVV10": 14.3, "r²SCAN": 14.0, "PBEsol": 13.0, "LDA": 12.9}, "r²SCAN+rVV10": {"tetragonal_minimum": "yes", "polarisation_normal_to_the_film_uC_per_cm2": 27.9, "anions'_mean_travel_against_the_cations_A": 0.529, "effective_charge_of_an_anion_over_that_travel_e": -1.97, "images": {"charge_switched_uC_per_cm2": [0.0, 6.2, 12.4, 18.8, 24.0, 35.5, 46.8, 57.0, 66.2, 74.1, 82.4, 89.4, 96.0], "energy_meV_per_formula_unit": [0.0, 4.7, 14.5, 22.3, 24.2, 16.7, 9.7, 16.9, 27.9, 32.2, 27.3, 18.7, 14.3], "largest_force_left_eV_per_A": 0.03}}, "top": {"r²SCAN+rVV10": {"a_b_c_A": [5.261, 5.098, 5.102], "angles_deg": [89.9, 90.3, 90.0], "volume_per_cation_site_A3": 34.21, "by_element": {"Y": {"coordination": 6.7, "bond_A": 2.262, "bader_charge_e": 2.24}, "Zr": {"coordination": 6.4, "bond_A": 2.138, "bader_charge_e": 2.69}, "O": {"coordination": 3.3, "bond_A": 2.144, "bader_charge_e": -1.35}}, "mean_anion_shifts_from_fluorite_A": {"tetragonal_along_a": 0.295, "polar_along_c": -0.133, "antipolar_along_c": -0.108}, "mean_stress_in_the_plane_GPa": -0.5}, "gap_eV": {"r²SCAN+rVV10": 4.07, "HSE06": 5.16}}}, "with the layers changing roles": {"motion": "The spacer layers turn polar as the polar ones turn into spacers. Halfway is the Pbcn structure, or the tetragonal one where the antipolar shift vanishes.", "barrier_meV_per_formula_unit": {"r²SCAN+rVV10": 32.9, "r²SCAN": 32.1, "PBEsol": 32.4, "HSE06": 31.8}, "polarisation_uC_per_cm2": {"r²SCAN+rVV10": 47.6, "r²SCAN": 45.6, "PBEsol": 48.3, "LDA": 49.9}, "steepest_slope_as_a_field_there_and_back_MV_per_cm": {"r²SCAN+rVV10": [7.5, 5.6], "r²SCAN": [7.2, 5.6], "PBEsol": [7.3, 5.4], "LDA": [8.0, 6.3]}, "reversed_state's_energy_meV_per_formula_unit": {"r²SCAN+rVV10": 16.0, "r²SCAN": 15.4, "PBEsol": 16.2, "LDA": 17.3}, "antipolar_shift_near_halfway_A": {"r²SCAN+rVV10": 0.01, "r²SCAN": 0.01, "PBEsol": 0.01, "LDA": 0.01}, "r²SCAN+rVV10": {"polarisation_normal_to_the_film_uC_per_cm2": 27.7, "anions'_mean_travel_against_the_cations_A": 0.524, "effective_charge_of_an_anion_over_that_travel_e": -1.97, "images": {"charge_switched_uC_per_cm2": [0.0, 4.1, 5.4, 8.0, 11.9, 16.3, 21.9, 26.8, 32.2, 38.6, 47.3, 56.3, 62.3, 67.7, 73.1, 77.8, 82.4, 86.8, 91.0, 95.1], "energy_meV_per_formula_unit": [0.0, 2.2, 3.6, 7.3, 13.5, 19.9, 25.0, 25.8, 23.2, 18.6, 14.2, 18.5, 25.4, 30.9, 32.9, 31.7, 27.8, 22.5, 18.0, 16.0], "largest_force_left_eV_per_A": 0.06}}, "top": {"r²SCAN+rVV10": {"a_b_c_A": [5.252, 5.107, 5.1], "angles_deg": [89.8, 90.4, 90.0], "volume_per_cation_site_A3": 34.19, "by_element": {"Y": {"coordination": 6.7, "bond_A": 2.269, "bader_charge_e": 2.24}, "Zr": {"coordination": 6.4, "bond_A": 2.137, "bader_charge_e": 2.69}, "O": {"coordination": 3.3, "bond_A": 2.143, "bader_charge_e": -1.35}}, "mean_anion_shifts_from_fluorite_A": {"tetragonal_along_a": 0.294, "polar_along_c": -0.127, "antipolar_along_c": 0.118}, "mean_stress_in_the_plane_GPa": -0.8}, "gap_eV": {"r²SCAN+rVV10": 4.03, "HSE06": 5.13}}}, "across the cation planes": {"motion": "The threefold oxygens go on through a plane of cations, by the Pbcm structure. That moves charge the opposite way to the other two routes.", "barrier_meV_per_formula_unit": {"r²SCAN+rVV10": 134.8, "r²SCAN": 145.5, "PBEsol": 137.4, "LDA": 137.3, "HSE06": 164.9}, "polarisation_uC_per_cm2": {"r²SCAN+rVV10": 66.6, "r²SCAN": 67.8, "PBEsol": 66.4, "LDA": 66.8}, "steepest_slope_as_a_field_there_and_back_MV_per_cm": {"r²SCAN+rVV10": [15.9, 14.4], "r²SCAN": [16.3, 15.3], "PBEsol": [16.2, 15.0], "LDA": [16.9, 15.7]}, "reversed_state's_energy_meV_per_formula_unit": {"r²SCAN+rVV10": 2.5, "r²SCAN": 2.6, "PBEsol": 2.4, "LDA": 2.2}, "r²SCAN+rVV10": {"polarisation_normal_to_the_film_uC_per_cm2": 38.7, "anions'_mean_travel_against_the_cations_A": 0.72, "effective_charge_of_an_anion_over_that_travel_e": -2.01, "images": {"charge_switched_uC_per_cm2": [0.0, 7.7, 17.7, 30.6, 46.8, 65.3, 83.8, 100.6, 114.5, 125.3, 133.1], "energy_meV_per_formula_unit": [0.0, 7.2, 33.2, 76.1, 116.9, 134.7, 118.3, 78.6, 36.0, 9.8, 2.5], "largest_force_left_eV_per_A": 0.08}}, "top": {"r²SCAN+rVV10": {"a_b_c_A": [5.319, 5.023, 5.045], "angles_deg": [91.4, 90.3, 90.1], "volume_per_cation_site_A3": 33.69, "by_element": {"Y": {"coordination": 6.1, "bond_A": 2.27, "bader_charge_e": 2.24}, "Zr": {"coordination": 6.1, "bond_A": 2.127, "bader_charge_e": 2.67}, "O": {"coordination": 3.1, "bond_A": 2.12, "bader_charge_e": -1.34}}, "mean_anion_shifts_from_fluorite_A": {"tetragonal_along_a": 0.355, "polar_along_c": 0.613, "antipolar_along_c": 0.612}, "mean_stress_in_the_plane_GPa": 1.5}, "gap_eV": {"r²SCAN+rVV10": 3.69, "HSE06": 4.72}}}}, "easiest_uniform_route": {"r²SCAN+rVV10": "by the tetragonal structure or with the layers changing roles (within 2 meV)", "r²SCAN": "by the tetragonal structure or with the layers changing roles (within 2 meV)", "PBEsol": "by the tetragonal structure or with the layers changing roles (within 2 meV)", "HSE06": "by the tetragonal structure or with the layers changing roles (within 2 meV)"}, "lowest_free_path_found": {"search": "PET-MAD relaxed 14 paths, towards 3 reversed states. The one that was kept, by its r²SCAN+rVV10 top, began as the route by the tetragonal structure, taken as a moving front. It has 2 high summits in PET-MAD, of which r²SCAN+rVV10 refined 1.", "barrier_meV_per_formula_unit": {"r²SCAN+rVV10": 28.6, "r²SCAN": 28.6, "PBEsol": 27.9, "LDA": 24.1}, "r²SCAN+rVV10": {"barrier_eV_per_cell": 0.92, "barrier_over_the_lowest_uniform_one": 0.89, "rows_of_oxygen_at_the_top": {"under a fifth of the way": 0, "on their way": 6, "over four fifths of the way": 2}}, "top": {"r²SCAN+rVV10": {"a_b_c_A": [5.26, 5.098, 5.104], "angles_deg": [89.8, 90.3, 90.0], "volume_per_cation_site_A3": 34.21, "by_element": {"Y": {"coordination": 6.7, "bond_A": 2.267, "bader_charge_e": 2.24}, "Zr": {"coordination": 6.4, "bond_A": 2.139, "bader_charge_e": 2.69}, "O": {"coordination": 3.3, "bond_A": 2.146, "bader_charge_e": -1.35}}, "mean_anion_shifts_from_fluorite_A": {"tetragonal_along_a": 0.297, "polar_along_c": -0.141, "antipolar_along_c": -0.114}, "mean_stress_in_the_plane_GPa": -0.4}, "gap_eV": {"r²SCAN+rVV10": 4.13, "HSE06": 5.24}}}, "changes": {"from": "ZrO2 with Y on 6.25% of the cation sites and compensating vacancies on 1.56% of the O sites, stress-free", "the barrier to uniform reversal by the tetragonal structure, in meV per formula unit": {"r²SCAN+rVV10": 1.4, "r²SCAN": 1.1, "PBEsol": 1.5, "HSE06": 1.1, "methods_agree_on_the_sign": "too close to tell"}, "the barrier to uniform reversal with the layers changing roles, in meV per formula unit": {"r²SCAN+rVV10": 0.0, "r²SCAN": -0.3, "PBEsol": -0.1, "LDA": 0.2, "HSE06": -0.1, "methods_agree_on_the_sign": "too close to tell"}, "the barrier to uniform reversal across the cation planes, in meV per formula unit": {"r²SCAN": 1.1, "PBEsol": 1.1, "LDA": 3.2, "HSE06": 0.4, "methods_agree_on_the_sign": "too close to tell"}, "the barrier on the lowest free path found, in meV per formula unit": {"r²SCAN+rVV10": 1.1, "r²SCAN": 0.8, "PBEsol": 1.1, "LDA": 1.6, "HSE06": 0.8, "methods_agree_on_the_sign": "too close to tell"}, "the polarisation that reverses by the tetragonal structure, in μC/cm²": {"r²SCAN+rVV10": 0.0, "r²SCAN": 0.0, "PBEsol": 0.0, "LDA": 0.1, "methods_agree_on_the_sign": "too close to tell"}, "the polarisation that reverses across the cation planes, in μC/cm²": {"r²SCAN+rVV10": 0.0, "r²SCAN": -0.1, "PBEsol": -0.1, "LDA": 0.0, "methods_agree_on_the_sign": "too close to tell"}}, "r²SCAN+rVV10_structure_at_the_top_by_the_tetragonal_structure": {"cell_A": [[10.522, 0.043, -0.019], [-0.039, 10.195, -0.019], [-0.039, 0.043, 10.204]], "fractional_positions": {"Y": "0.9896 0.0060 0.0250; 0.2508 0.5073 0.2802", "Zr": "0.9914 0.0059 0.5283; 0.0145 0.2458 0.2774; 0.0022 0.2539 0.7749; 0.9934 0.5087 0.0293; 0.9918 0.5034 0.5242; 0.0117 0.7509 0.2734; 0.0067 0.7459 0.7765; 0.2558 0.0026 0.2754; 0.2558 0.0001 0.7719; 0.2340 0.2361 0.0102; 0.2407 0.2441 0.5291; 0.2574 0.5066 0.7796; 0.2416 0.7500 0.0258; 0.2409 0.7418 0.5281; 0.4911 0.0065 0.0264; 0.4898 0.0045 0.5263; 0.5129 0.2411 0.2835; 0.5012 0.2508 0.7785; 0.5105 0.5119 0.0152; 0.4925 0.5051 0.5244; 0.5095 0.7434 0.2753; 0.5042 0.7532 0.7720; 0.7635 0.0073 0.2813; 0.7574 0.0051 0.7748; 0.7375 0.2461 0.0309; 0.7414 0.2438 0.5318; 0.7607 0.5046 0.2770; 0.7597 0.5076 0.7767; 0.7426 0.7540 0.0250; 0.7423 0.7449 0.5242", "O": "0.1442 0.1232 0.1497; 0.1067 0.1099 0.3958; 0.1427 0.1121 0.6451; 0.1101 0.1264 0.8929; 0.1093 0.3696 0.1310; 0.1584 0.3528 0.3882; 0.0836 0.3578 0.6270; 0.1573 0.3652 0.8758; 0.1404 0.6244 0.1406; 0.1044 0.6198 0.4009; 0.1446 0.6111 0.6482; 0.1069 0.6175 0.8960; 0.0976 0.8632 0.1366; 0.1728 0.8574 0.3787; 0.0846 0.8571 0.6261; 0.1597 0.8619 0.8777; 0.3903 0.1554 0.1434; 0.3569 0.1337 0.4009; 0.3935 0.1312 0.6519; 0.3530 0.1260 0.8957; 0.4165 0.3894 0.3702; 0.3383 0.3856 0.6348; 0.3990 0.3789 0.9065; 0.3984 0.6160 0.1471; 0.3641 0.6435 0.4064; 0.3948 0.6287 0.6535; 0.3592 0.6330 0.8998; 0.3372 0.8977 0.1216; 0.4228 0.8991 0.3662; 0.3382 0.8864 0.6257; 0.4105 0.8902 0.8753; 0.6398 0.1125 0.1516; 0.6118 0.1109 0.4039; 0.6398 0.1184 0.6530; 0.5994 0.1288 0.9031; 0.5746 0.3619 0.1327; 0.6695 0.3549 0.3783; 0.5845 0.3603 0.6314; 0.6540 0.3766 0.8873; 0.6505 0.6168 0.1428; 0.6076 0.6095 0.3935; 0.6444 0.6145 0.6434; 0.6099 0.6276 0.8911; 0.5789 0.8539 0.1210; 0.6691 0.8526 0.3699; 0.5857 0.8595 0.6246; 0.6567 0.8724 0.8811; 0.8851 0.1472 0.1546; 0.8597 0.1383 0.4039; 0.8932 0.1353 0.6501; 0.8471 0.1423 0.8955; 0.8351 0.3981 0.1196; 0.9180 0.3966 0.3687; 0.8360 0.3910 0.6275; 0.9126 0.3967 0.8752; 0.8969 0.6372 0.1505; 0.8556 0.6348 0.4002; 0.8942 0.6351 0.6488; 0.8563 0.6358 0.9009; 0.8319 0.8919 0.1295; 0.9208 0.8974 0.3712; 0.8302 0.8981 0.6149; 0.9047 0.8876 0.8641"}}, "run_times": ["tighter r²SCAN+rVV10 relaxations of the phases in our DFT code, 6 runs (95 atoms): 55 to 137 s each on 8 vCPUs (AMD EPYC, Intel Xeon).", "one route's r²SCAN+rVV10 relaxations and elastic bands in our DFT code, with starts and steps from PET-MAD, 3 runs (95 atoms): 730 to 1,384 s each on 8 vCPUs (AMD EPYC, Intel Xeon).", "a search for paths with PET-MAD, and its r²SCAN+rVV10 saddles in our DFT code, 2 runs (95 atoms): 1,038 to 1,440 s each on 16 vCPUs (Intel Xeon).", "r²SCAN+rVV10 single points in our DFT code, with a search for lower electronic states and Bader charges (95 atoms): 1,075 s on 8 vCPUs (AMD EPYC).", "the phases, bands and saddle relaxed again in r²SCAN, in our DFT code, with steps from PET-MAD, 2 runs (95 atoms): 86 to 1,612 s each on 8 vCPUs (AMD EPYC).", "tighter r²SCAN relaxations of the phases in our DFT code, 2 runs (95 atoms): 39 to 124 s each on 8 vCPUs (AMD EPYC).", "r²SCAN single points in our DFT code, with a search for lower electronic states (95 atoms): 447 s on 8 vCPUs (AMD EPYC).", "the phases, bands and saddle relaxed again in PBEsol, in our DFT code, with steps from PET-MAD, 2 runs (95 atoms): 68 to 1,157 s each on 8 vCPUs (AMD EPYC).", "tighter PBEsol relaxations of the phases in our DFT code, 2 runs (95 atoms): 36 to 750 s each on 8 vCPUs (AMD EPYC, Intel Xeon).", "PBEsol single points in our DFT code, with a search for lower electronic states (95 atoms): 122 s on 8 vCPUs (AMD EPYC).", "the phases, bands and saddle relaxed again in LDA, in our DFT code, with steps from PET-MAD, 2 runs (95 atoms): 66 to 2,322 s each on 8 vCPUs (AMD EPYC, Intel Xeon).", "tighter LDA relaxations of the phases in our DFT code, 2 runs (95 atoms): 30 to 397 s each on 8 vCPUs (AMD EPYC, Intel Xeon).", "LDA single points in our DFT code, with a search for lower electronic states (95 atoms): 138 s on 8 vCPUs (Intel Xeon).", "HSE06 single points in our DFT code, with a search for lower electronic states (95 atoms): 1,101 s on 16 vCPUs (AMD EPYC).", "HSE06 single points in our DFT code, with a search for lower electronic states (95 atoms): 58 s on one H100.", "r²SCAN+rVV10 single points in our DFT code, with a search for lower electronic states and Berry phases (95 atoms): 1,681 s on 8 vCPUs (AMD EPYC).", "r²SCAN single points in our DFT code, with a search for lower electronic states and Berry phases (95 atoms): 5,068 s on 8 vCPUs (Intel Xeon).", "PBEsol single points in our DFT code, with a search for lower electronic states and Berry phases (95 atoms): 693 s on 8 vCPUs (Intel Xeon).", "LDA single points in our DFT code, with a search for lower electronic states and Berry phases (95 atoms): 870 s on 8 vCPUs (Intel Xeon)."]}